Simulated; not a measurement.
{"formula": "LiY4ZnAl2", "space_group": "R-3m", "property": "plasma frequency and Fermi velocity", "method": {"name": "r²SCAN", "program": "The DFT code and BoltzTraP2 26.3.1", "known_error": "In our tests on 28 metals, its plasma frequencies missed the measured ones by 13% in the median and were mostly too high, most of all in the magnets Fe and FeSn, at 1.7 and 2.6 times the measured."}, "notes": ["BoltzTraP2 interpolated the bands from 132 irreducible k-points. The sums over the Fermi surface are at 300 K, without spin–orbit coupling. The plasma frequency is Drude's, unscreened. All electrons are taken to have one mean free path λ, which isn't calculated. Correlations that make electrons heavier are left out."], "values": {"plasma_frequency_eV": 2.55, "rms_fermi_velocity_1e5_m_per_s": 2.87, "resistivity_times_mean_free_path_1e-16_ohm_m2": 23.4, "lowest_plasma_frequency_eV": 2.5, "highest_plasma_frequency_eV": 2.65, "resistivity_times_mean_free_path_along_best_axis_1e-16_ohm_m2": 22.0, "resistivity_times_mean_free_path_along_worst_axis_1e-16_ohm_m2": 24.1}, "structure": {"cell": {"a": 5.123, "c": 25.139}, "sites": [["Li", "3a", 0, 0, 0], ["Y", "6c", 0, 0, 0.1279], ["Y", "6c", 0, 0, 0.3781], ["Zn", "3b", 0, 0, 0.5], ["Al", "6c", 0, 0, 0.2538]], "relaxed_in": "r²SCAN", "starting_structure": "a calculated one from the Alexandria database"}, "ground_state": {"method": "r²SCAN", "program": "dft", "energy_above_hull_meV_per_atom": 0, "magnetic_order": "none"}, "notes_on_the_results": {"notes": ["The plasma frequency is 2.50 eV in the ab plane and 2.65 along c, with a root mean square of 2.55. On their own k-mesh, these sums have 0.72 states per eV and atom at the Fermi level.", "The resistivity times λ is 24.1 × 10⁻¹⁶ Ω m² in the ab plane and 22.0 along c, with a harmonic mean of 23.4."]}, "run_times": {"this_property": ["r²SCAN single point with band energies (8 atoms, 256 k-points, bands at 58 k-points): 27 s on 4 vCPUs (Intel Xeon).", "r²SCAN single point with band energies, 2 runs (8 atoms, 256 k-points): 5 s (bands at 132 k-points) and 5 s (bands at 320 k-points) on 16 vCPUs.", "BoltzTraP2, band interpolation and Boltzmann transport, 2 runs (8 atoms, 5 bands): 3 s (58 irreducible k-points) and 3 s (132 irreducible k-points) on 4 vCPUs (AMD EPYC).", "Together these used 4.9 vCPU-minutes."]}}